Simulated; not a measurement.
{"formula": "BaAgAs", "space_group": "I4_1md", "property": "Bader charges", "method": {"name": "r²SCAN+rVV10, with Bader's analysis of the density", "program": "our DFT code", "known_error": "In our tests on over 100 crystals, our DFT code's and VASP's mean charges of an element differed by 0.01 e in the median, and by about 0.3 e at most, in perchlorates, where our DFT code's match a calculation with all the electrons."}, "notes": ["A Bader charge is not an oxidation state: in a salt it's usually smaller, and in an alloy it also counts how the atoms share the space.", "Our own script averages the atoms' charges, and gives any maximum of the density on a bond between two like atoms of a non-metal or metalloid to those atoms."], "caution": "The crystal's structure or ground state is in some doubt; see the notes after the results.", "structure": {"cell": {"a": 4.553, "c": 15.864}, "sites": [["Ba", "4a", 0, 0, 0], ["Ag", "4a", 0, 0, 0.4156], ["As", "4a", 0, 0, 0.5825]], "relaxed_in": "r²SCAN+rVV10", "starting_structure": "a calculated one from the Alexandria database"}, "values": {"mean_charges_e": {"Ba": 1.33, "Ag": -0.23, "As": -1.1}, "mean_basin_volumes_Å3": {"Ba": 27.2, "Ag": 24.5, "As": 30.4}}, "ground_state": {"method": "r²SCAN+rVV10", "program": "our DFT code", "energy_above_hull_meV_per_atom": 42, "magnetic_order": "none"}, "notes_on_the_results": {"notes": ["The remaining notes are on the crystal's structure and ground state.", "The crystal lies 42 meV per atom above another structure of this formula, a measured one (COD 7209304) in space group P6_3/mmc.", "In r²SCAN+rVV10, a gap as narrow as this crystal's is often half the real one, or less."]}, "run_times": {"this_property": ["Our DFT code, r²SCAN+rVV10 single point with Bader charges (6 atoms, 243 k-points): 16 s on 4 vCPUs (Intel Xeon)."]}}